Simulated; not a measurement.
{"property": "migration barrier of a dopant or an impurity", "host": "SiGe", "host_structure": "ordered zinc-blende", "guest": "Fe", "defect": "interstitial Fe", "charge": 0, "unpaired_electrons": 2, "choice_of_charge": "A rough first look in r²SCAN tried the charges +2, +1 and 0. This one was taken as the lowest of those over part of the gap. It needn't be the stable one at a given Fermi level.", "definition": "The highest point of the lowest path that was found on which the guest can travel without end in at least one direction, counted from the defect's lowest form (a form is a relaxed local minimum), at a fixed charge and spin. As for diffusion in equilibrium, the path needn't pass through that form, though a guest that starts there has to get out of it first. The guest may take a host atom's site while that atom stays beside it (within 3.3 Å for the lowest form, unless the path has a lower one, and about 4.7 Å on the way, or 0.3 Å more in the larger cell). It leaves out the energy to form the defect, and any trapping at others.", "method": "Plane-wave PAW DFT in our DFT code, on the host's r²SCAN lattice, with the supercell fixed and all atoms free. Forms were relaxed from many starts and joined by climbing-image elastic bands, in r²SCAN at 420 eV, in 64 sites with 2×2×2 k-points. The search then went on from its low forms and hops in 216 sites with one mean-value k-point. In all it took 85 relaxations and 38 bands in r²SCAN. r²SCAN's barrier is from single points on the deciding structures, at 520 eV with 2×2×2 k-points. HSE06's adds to each of those the change from r²SCAN to HSE06 in the 64-site cell, where both relaxed the forms and the bands. HSE06 had no search of its own. The number of unpaired electrons was held, and a path on which it changes could be lower. There is no zero-point, thermal, spin–orbit or added dispersion term.", "known_errors": "Against measured barriers of interstitials, r²SCAN missed 13 in covalent semiconductors, mostly silicon, by 0.11 eV on average (at worst 0.75 too low); 5 of H, Li and He in TiO₂, SnO₂ and In₂O₃ by 0.42 eV on average (at worst 1.15 too low); and 10 loosely measured ones, most in nitrides, by 0.43 eV on average (at worst 1.15 too low). HSE06 did about as well. None was of a halogen or in HfO₂, ZrO₂ or Al₂O₃, and a measured barrier can include trapping or be along a harder direction. The search can miss a lower form or path. A second one, with other random starts and twice the effort, moved 3 of 97 barriers by over 0.1 eV. VASP, on the same structures, came within 0.02 eV of 18 r²SCAN barriers of closed-shell defects in hosts with a gap, on average, and 0.11 at worst.", "doubts": ["Some of these results are doubtful; see the notes after them."], "migration_barrier_eV": {"r2SCAN": 0.81, "HSE06": 0.8}, "r2SCAN_barrier_is_for_travel": "in all three dimensions", "directions": {"about": "These are r²SCAN's as relaxed, and those by extent count from form A. Directions and planes are in the conventional cell, and stand for their equivalents, which together may span more dimensions than one path does. All but the lowest had a lighter search, and so are upper bounds.", "r2SCAN_barriers_by_extent_of_travel_eV": {"in all three dimensions": 0.79}}, "path": {"about": "Structures and energies here are r²SCAN's as relaxed, before the final single points, and energies count from form A. A letter stands for all of a form's copies by symmetry, and a hop may be taken either way. Up to five of the lowest forms are listed, with those on the path. Other atoms than those named may lie well off their sites.", "forms": {"A": {"r2SCAN_energy_eV": 0.0, "is": "Fe between the sites. Nearest to the guest are 4 Si at 2.39 to 2.41 Å and 6 Ge at 2.79 to 2.81 Å."}, "B": {"r2SCAN_energy_eV": 0.51, "is": "Fe between the sites. Nearest to the guest are 4 Ge at 2.45 to 2.47 Å and 6 Si at 2.76 to 2.79 Å."}, "C": {"r2SCAN_energy_eV": 0.67, "is": "Fe between the sites. Nearest to the guest are 3 Si at 2.30 to 2.36 Å and 3 Ge at 2.35 to 2.44 Å."}}, "hops": [{"hop": 1, "between": ["B", "A"], "largest_moves": "Fe by 2.4 Å", "r2SCAN_energies_along_it_eV": [0.51, 0.79, 0.71, 0.65, 0.67, 0.0], "is_the_highest": true, "its_moments_or_occupations_change_on_the_way": true}], "a_sequence_of_hops_that_repeats": [1, 1], "at_the_highest_saddle": "Nearest to the guest are 2 Si at 2.35 to 2.41 Å, 3 Ge at 2.36 to 2.44 Å and 1 Si at 2.67 Å."}, "r2SCAN_as_relaxed_by_sites_in_the_supercell_eV": {"64": 0.8, "216": 0.8, "64, for the larger cell's form and saddle": 0.8}, "structures": {"about": "The cells are the host's r²SCAN ones. The atoms are those within 4.5 Å of the guest, in Å from it, as r²SCAN relaxed them. The saddle needn't lie beside the lowest form.", "space_group": "F-43m (216)", "conventional_cell_ang": [[5.545, 0.0, 0.0], [0.0, 5.545, 0.0], [0.0, 0.0, 5.545]], "supercell_ang": [[0.0, 0.0, 16.635], [16.635, 0.0, 0.0], [0.0, 16.635, 0.0]], "lowest_form": ["Fe 0.00 0.00 0.00", "Si -1.38 -1.38 1.38", "Si -1.38 1.40 -1.40", "Si 1.40 -1.38 -1.40", "Si 1.40 1.40 1.38", "Ge -2.79 0.01 -0.01", "Ge 0.01 -2.79 -0.01", "Ge 0.01 0.01 2.80", "Ge 0.01 0.01 -2.81", "Ge 0.01 2.81 -0.01", "Ge 2.81 0.01 -0.01"], "highest_saddle": ["Fe 0.00 0.00 0.00", "Si -0.23 0.32 -2.31", "Ge -1.80 -1.11 -1.04", "Si -0.22 -2.37 0.36", "Ge 1.25 1.87 -0.96", "Ge 1.21 -1.00 1.87", "Si 2.61 0.41 0.41", "Ge -1.56 1.75 1.77", "Si -3.01 0.38 0.39", "Si -0.18 3.20 0.42", "Si -0.19 0.40 3.22", "Ge 1.18 -1.00 -3.74", "Ge 1.18 -3.77 -0.98", "Ge 3.96 -1.00 -0.98", "Si 2.57 -2.39 -2.37", "Ge -1.58 1.74 -3.71", "Ge -1.59 -3.75 1.78"]}, "notes_on_the_results": {"doubts": ["The search reached its limit of time before it had tried every likely hop, so a lower path is likelier than usual."]}, "warnings_in_any_run_including_those_set_aside": {"cutoff_below_recommended": "The cutoff of 420 eV is below the recommended 500 eV.", "changed_orbitals": "An atom's p, d or f electrons moved to other orbitals or atoms between two SCF runs.", "neb_electronic_states": "The barrier may be based on energies from two different electronic states.", "neb_end_point": "The last end point has a residual force of 0.0815 eV/Å, so the barrier from this end point is underestimated."}, "run_times": ["a first look at one charge, with several r²SCAN relaxations side by side, in our DFT code (65 atoms): 1,570 s on 16 vCPUs (AMD EPYC).", "a stretch of the search, which is many r²SCAN relaxations and elastic bands, in our DFT code, 10 runs (65 atoms): 2,736 to 8,596 s each on 16 vCPUs (AMD EPYC).", "r²SCAN single point, in our DFT code, 4 runs (65 atoms): 26 to 111 s each on 16 vCPUs (AMD EPYC).", "a stretch of the search, which is many r²SCAN relaxations and elastic bands, in our DFT code, 2 runs (217 atoms): 6,413 to 7,784 s each on 32 vCPUs (AMD EPYC).", "r²SCAN single point, at the higher cutoff and on the finer mesh, in our DFT code, 4 runs (217 atoms): 721 to 1,274 s each on 16 vCPUs (AMD EPYC).", "relaxations in r²SCAN and then in HSE06, in our DFT code (65 atoms): 461 s on 16 vCPUs (AMD EPYC).", "elastic bands in r²SCAN and then in HSE06, with their ends' relaxations, in our DFT code, 6 runs (65 atoms): 1,200 to 3,599 s each on 32 vCPUs (AMD EPYC, Intel Xeon).", "HSE06 single point, in our DFT code (65 atoms): 647 s on 16 vCPUs (AMD EPYC)."]}